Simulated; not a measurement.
{"formula": "NiNb2O6", "space_group": "P4_2/mnm", "property": "infrared spectrum", "method": {"name": "r²SCAN+U (U = 2.4 eV on Ni), from the harmonic vibrations at Γ and the Born charges, with those charges from Berry phases, and with the electronic permittivity in HSE06", "program": "dft", "known_error": "In our tests of r²SCAN on 200 measured infrared and Raman lines of 41 crystals, half of the frequencies were within 1.6% and nine in ten within 7%, soft ones worst, but no intensity was compared with a measurement; none of those tests was on a magnet."}, "notes": ["By symmetry, the optical modes are 4A1g + 2B1g + 4B2g + 6Eg, seen in Raman spectra alone; 4A2u + 8Eu, seen in infrared spectra alone; and A1u + 2A2g + 5B1u + B2u, seen in neither.", "Only a few kinds of bond are examined in naming a mode's motion, so it may also stretch others.", "The magnetic order has less symmetry than the atoms, and the modes are averaged over its domains, so any splitting that it causes is left out.", "The lines are at their harmonic, transverse frequencies, and a negative one is imaginary. Stability away from Γ wasn't calculated. Intensities are areas, averaged over directions and for a mole of the formula as it's written. A relative one has the largest as 100, and is null where symmetry forbids the line. Brackets give the direction of the field that is absorbed. Only the main shares of the kinetic energy are given.", "The remaining notes are on the crystal's structure and ground state.", "In our tests on oxides of divalent Mn or Ni, the gap in r²SCAN with a U was mostly too narrow, by up to 1.8 eV.", "r²SCAN+U can choose the wrong magnetic order, or give one to a crystal that really has none."], "caution": "Some of these results are doubtful; see the notes after them.", "structure": {"cell": {"a": 4.733, "c": 9.098}, "sites": [["Ni", "2a", 0, 0, 0], ["Nb", "4e", 0, 0, 0.3315], ["O", "4f", 0.3097, 0.3097, 0], ["O", "8j", 0.2976, 0.2976, 0.3262]], "relaxed_in": "r²SCAN+U (U = 2.4 eV on Ni)", "starting_structure": "a calculated one from the Materials Project"}, "values": {"infrared_active_lines": 12, "strongest_line_cm-1": null, "as_calculated_for_the_unstable_structure": {"strongest_line_cm-1": 229, "its_intensity_km_per_mol": 5604, "total_intensity_km_per_mol": 17303, "highest_polar_longitudinal_frequency_cm-1": 847, "lines": [{"frequency_cm-1": -101, "symmetry": "Eg", "relative_intensity": null, "raman_active": true, "kinetic_energy": "Nb 98%"}, {"frequency_cm-1": 131, "symmetry": "B1g", "relative_intensity": null, "raman_active": true, "kinetic_energy": "O 100%"}, {"frequency_cm-1": 147, "symmetry": "B1u", "relative_intensity": null, "raman_active": false, "kinetic_energy": "Nb 59%, Ni 33%"}, {"frequency_cm-1": 147, "symmetry": "Eu (⊥ c)", "relative_intensity": 6, "raman_active": false, "kinetic_energy": "Ni 69%, Nb 22%"}, {"frequency_cm-1": 185, "symmetry": "Eu (⊥ c)", "relative_intensity": 65, "raman_active": false, "kinetic_energy": "Nb 43%, O 34%, Ni 24%"}, {"frequency_cm-1": 189, "symmetry": "Eg", "relative_intensity": null, "raman_active": true, "kinetic_energy": "O 83%, Nb 17%"}, {"frequency_cm-1": 207, "symmetry": "A1u", "relative_intensity": null, "raman_active": false, "kinetic_energy": "O 100%"}, {"frequency_cm-1": 208, "symmetry": "A2g", "relative_intensity": null, "raman_active": false, "kinetic_energy": "O 100%"}, {"frequency_cm-1": 226, "symmetry": "Eu (⊥ c)", "relative_intensity": 41, "raman_active": false, "kinetic_energy": "Ni 61%, O 37%"}, {"frequency_cm-1": 229, "symmetry": "A2u (∥ c)", "relative_intensity": 100, "raman_active": false, "kinetic_energy": "O 65%, Nb 35%", "motion": "stretches Nb–O"}, {"frequency_cm-1": 251, "symmetry": "Eg", "relative_intensity": null, "raman_active": true, "kinetic_energy": "Nb 68%, O 32%"}, {"frequency_cm-1": 261, "symmetry": "B1u", "relative_intensity": null, "raman_active": false, "kinetic_energy": "Ni 63%, Nb 28%"}, {"frequency_cm-1": 263, "symmetry": "A2u (∥ c)", "relative_intensity": 4, "raman_active": false, "kinetic_energy": "Ni 83%", "motion": "stretches Ni–O"}, {"frequency_cm-1": 275, "symmetry": "B2g", "relative_intensity": null, "raman_active": true, "kinetic_energy": "Nb 72%, O 28%"}, {"frequency_cm-1": 278, "symmetry": "Eu (⊥ c)", "relative_intensity": 1, "raman_active": false, "kinetic_energy": "Nb 48%, O 29%, Ni 23%"}, {"frequency_cm-1": 308, "symmetry": "Eu (⊥ c)", "relative_intensity": 0, "raman_active": false, "kinetic_energy": "O 93%"}, {"frequency_cm-1": 319, "symmetry": "A1g", "relative_intensity": null, "raman_active": true, "kinetic_energy": "Nb 95%"}, {"frequency_cm-1": 326, "symmetry": "B1g", "relative_intensity": null, "raman_active": true, "kinetic_energy": "O 100%"}, {"frequency_cm-1": 384, "symmetry": "B2u", "relative_intensity": null, "raman_active": false, "kinetic_energy": "O 100%"}, {"frequency_cm-1": 398, "symmetry": "Eg", "relative_intensity": null, "raman_active": true, "kinetic_energy": "O 99%", "motion": "stretches Nb–O"}, {"frequency_cm-1": 409, "symmetry": "B1u", "relative_intensity": null, "raman_active": false, "kinetic_energy": "O 93%", "motion": "stretches Ni–O and Nb–O"}, {"frequency_cm-1": 416, "symmetry": "Eg", "relative_intensity": null, "raman_active": true, "kinetic_energy": "O 84%, Nb 16%", "motion": "stretches Ni–O and Nb–O"}, {"frequency_cm-1": 417, "symmetry": "A2g", "relative_intensity": null, "raman_active": false, "kinetic_energy": "O 100%"}, {"frequency_cm-1": 434, "symmetry": "Eu (⊥ c)", "relative_intensity": 23, "raman_active": false, "kinetic_energy": "O 91%", "motion": "stretches Ni–O and Nb–O"}, {"frequency_cm-1": 467, "symmetry": "A1g", "relative_intensity": null, "raman_active": true, "kinetic_energy": "O 96%", "motion": "stretches Ni–O and Nb–O"}, {"frequency_cm-1": 498, "symmetry": "Eu (⊥ c)", "relative_intensity": 61, "raman_active": false, "kinetic_energy": "O 82%, Nb 17%", "motion": "stretches Nb–O"}, {"frequency_cm-1": 516, "symmetry": "Eg", "relative_intensity": null, "raman_active": true, "kinetic_energy": "O 100%", "motion": "stretches Nb–O"}, {"frequency_cm-1": 521, "symmetry": "A2u (∥ c)", "relative_intensity": 3, "raman_active": false, "kinetic_energy": "O 100%", "motion": "stretches Nb–O and Ni–O"}, {"frequency_cm-1": 534, "symmetry": "B2g", "relative_intensity": null, "raman_active": true, "kinetic_energy": "O 90%", "motion": "stretches Ni–O"}, {"frequency_cm-1": 537, "symmetry": "Eu (⊥ c)", "relative_intensity": 4, "raman_active": false, "kinetic_energy": "O 96%", "motion": "stretches Nb–O"}, {"frequency_cm-1": 563, "symmetry": "B1u", "relative_intensity": null, "raman_active": false, "kinetic_energy": "O 100%", "motion": "stretches Nb–O"}, {"frequency_cm-1": 583, "symmetry": "A1g", "relative_intensity": null, "raman_active": true, "kinetic_energy": "O 100%", "motion": "stretches Nb–O"}, {"frequency_cm-1": 671, "symmetry": "A1g", "relative_intensity": null, "raman_active": true, "kinetic_energy": "O 99%", "motion": "stretches Ni–O and Nb–O"}, {"frequency_cm-1": 683, "symmetry": "B1u", "relative_intensity": null, "raman_active": false, "kinetic_energy": "O 91%", "motion": "stretches Nb–O"}, {"frequency_cm-1": 688, "symmetry": "B2g", "relative_intensity": null, "raman_active": true, "kinetic_energy": "O 86%", "motion": "stretches Nb–O and Ni–O"}, {"frequency_cm-1": 826, "symmetry": "A2u (∥ c)", "relative_intensity": 2, "raman_active": false, "kinetic_energy": "O 100%", "motion": "stretches Nb–O"}, {"frequency_cm-1": 857, "symmetry": "B2g", "relative_intensity": null, "raman_active": true, "kinetic_energy": "O 96%", "motion": "stretches Nb–O"}]}}, "ground_state": {"method": "r²SCAN+U", "program": "dft", "energy_above_hull_meV_per_atom": 30, "magnetic_order": "antiferromagnetic"}, "notes_on_the_results": {"notes": ["The field's k-mesh was a little too coarse. So HSE06's response is corrected by half of the change that PBEsol+U shows from that mesh to a converged one, since HSE06's electronic permittivity changed by about that share in our tests. Uncorrected, the mean electronic permittivity is 5.42. In our tests HSE06's electronic permittivity was 5% below the measured one in MnO, and 7 to 25% below PBEsol+U's in four oxides.", "No line or strength counts as a value, since the structure is unstable.", "The Born charges, as means over directions and each element's atoms, are 2.28 for Ni, 7.81 for Nb and −2.99 for O. A line's dipole needn't follow from the mean Born charges, since their principal values run from −5.77 to −1.22 for O.", "An imaginary frequency means that in r²SCAN+U the crystal would distort along that vibration. Moving the atoms along the vibration at 101i cm⁻¹ would lower the space group to P2_1/c or C2/m, or further, depending on how its components are combined.", "The remaining notes are on the crystal's structure and ground state.", "The crystal lies 30 meV per atom above another structure of this formula, a measured one (COD 2002316) in space group Pbcn."]}, "run_times": {"this_property": ["r²SCAN+U finite-difference Γ-point phonons with their ground state (36 atoms, 32 k-points, spin-polarised): 56 min on 16 vCPUs (AMD EPYC).", "r²SCAN+U single point with Berry-phase polarisation, 31 runs (36 atoms, 72 k-points, spin-polarised): 4.6 to 7.6 min each on 16 vCPUs (AMD EPYC), summing to 3.1 h.", "HSE06 single point (36 atoms, 12 k-points, spin-polarised): 1.9 min on 16 vCPUs (AMD EPYC).", "HSE06 DFPT permittivity and Born charges with their ground state (36 atoms, 12 k-points, spin-polarised): 43 min on 32 vCPUs (AMD EPYC).", "PBEsol+U single point (36 atoms, 24 k-points, spin-polarised): 47 s on 4 vCPUs (AMD EPYC).", "PBEsol+U single point (36 atoms, 90 k-points, spin-polarised): 29 s on 16 vCPUs (AMD EPYC).", "PBEsol+U single point with band energies, 2 runs (36 atoms, 90 k-points, spin-polarised): 23 s (bands at 8 k-points) and 71 s (bands at 55 k-points) on 16 vCPUs (AMD EPYC).", "PBEsol+U DFPT permittivity and Born charges with their ground state, 2 runs (36 atoms, spin-polarised): 3.6 min (12 k-points) and 8.3 min (32 k-points, 32-point k-mesh for the field's response in a reduced basis) on 16 vCPUs (AMD EPYC).", "Together these used 91 vCPU-hours."]}}